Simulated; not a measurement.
{"formula": "Mn5Co", "space_group": "Cmmm", "property": "Bader charges", "method": {"name": "r²SCAN, with Bader's analysis of the density", "program": "our DFT code", "known_error": "In our tests on over 100 crystals, our DFT code's and VASP's mean charges of an element differed by 0.01 e in the median, and by about 0.3 e at most, in perchlorates, where our DFT code's match a calculation with all the electrons."}, "notes": ["Sites are numbered by element in the order of the structure's list, and are given only where an element's atoms differ by 0.05 e or more.", "A Bader charge is not an oxidation state: in a salt it's usually smaller, and in an alloy it also counts how the atoms share the space.", "Our own script averages the atoms' charges, and gives any maximum of the density on a bond between two like atoms of a non-metal or metalloid to those atoms.", "Electrons between the atoms, as in an electride, count as an atom's unless the density has a maximum there.", "The remaining notes are on the crystal's structure and ground state.", "r²SCAN puts the magnetic metals Cr, Fe and Co too low in energy beside many of their compounds, so one that has been made can seem unstable, most of all where that element is among its competing phases.", "r²SCAN can give a metal moments that are too large, or that the real one lacks, and can choose the wrong order.", "r²SCAN's large moments on Mn made several metals' volumes over 5% too large in our tests."], "values": {"mean_charges_e": {"Mn": 0.12, "Co": -0.58}, "charges_of_unlike_sites_e": {"Mn1": 0.01, "Mn2": 0.12, "Mn3": 0.16}, "mean_basin_volumes_Å3": {"Mn": 13.4, "Co": 14.6}}, "structure": {"cell": {"a": 4.245, "b": 9.044, "c": 4.243}, "sites": [["Mn", "2a", 0, 0, 0], ["Mn", "4i", 0, 0.3375, 0], ["Mn", "4j", 0, 0.1667, 0.5], ["Co", "2c", 0.5, 0, 0.5]], "relaxed_in": "r²SCAN", "starting_structure": "a calculated one from the Alexandria database"}, "ground_state": {"method": "r²SCAN", "program": "our DFT code", "energy_above_hull_meV_per_atom": 52, "magnetic_order": "antiferromagnetic"}, "notes_on_the_results": {"notes": ["The remaining notes are on the crystal's structure and ground state.", "The crystal's relaxation began in space group P-62m with 6 atoms in the primitive cell, and didn't keep that symmetry."]}, "run_times": {"this_property": ["Our DFT code, r²SCAN single point with Bader charges (12 atoms, 512 k-points, spin-polarised): 41 s on 16 vCPUs (AMD EPYC)."]}}